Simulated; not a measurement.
{"formula": "Rb2SrPa2O7", "space_group": "I4/mmm", "property": "spin–orbit splittings at the band edges", "method": {"name": "r²SCAN with spin–orbit coupling", "program": "dft", "known_error": "In our tests on 11 semiconductors with no atom heavier than tellurium, r²SCAN's split-off energies were typically 5% under the measured ones (in Carrier and Wei, arXiv:cond-mat/0403409), while its gaps are usually too narrow, and its spin splittings have had only one test against measurement (Sakano et al., arXiv:1205.3005)."}, "notes": ["The bands, and so the gap, were made self-consistent with spin–orbit coupling, with no atom moved.", "The crystal has an inversion, which with time reversal keeps every level twofold, so no band's spins are split.", "Coordinates of k are in the reciprocal axes of the conventional cell.", "The remaining notes are on the crystal's structure and ground state.", "Few compounds of Pa have been made, so a missing competing phase is likelier than usual.", "Where empty 5f levels set the gap, that in r²SCAN can be far narrower than a hybrid functional's, and we haven't tested it against measurement.", "With spin–orbit coupling a gap in r²SCAN is usually too narrow, so it needn't be nearer the real one than the gap without."], "values": {"r²SCAN_gap_without_the_coupling_eV": 3.56, "r²SCAN_gap_with_the_coupling_eV": 3.09, "valence_top_at": "zone-boundary point k = (0, 0, 1)", "conduction_bottom_at": "zone-boundary point k = (0.5, 0.5, 0)", "valence_spin_splitting_meV": 0, "valence_spin_splitting_coefficient_α_eV_Å": 0, "conduction_spin_splitting_meV": 0, "conduction_spin_splitting_coefficient_α_eV_Å": 0}, "structure": {"cell": {"a": 4.384, "c": 22.938}, "sites": [["Rb", "4e", 0, 0, 0.1941], ["Sr", "2a", 0, 0, 0], ["Pa", "4e", 0, 0, 0.4052], ["O", "2b", 0, 0, 0.5], ["O", "4e", 0, 0, 0.3168], ["O", "8g", 0, 0.5, 0.0813]], "relaxed_in": "r²SCAN", "starting_structure": "a calculated one from the Alexandria database"}, "ground_state": {"method": "r²SCAN", "program": "dft", "energy_above_hull_meV_per_atom": 33, "magnetic_order": "none"}, "notes_on_the_results": {"notes": ["Without the coupling, neither edge is a threefold level that lies clear of the other bands, so no split-off energy is given."]}, "run_times": {"this_property": ["r²SCAN+SOC single point with band energies (12 atoms, 49 k-points, with a search for the band edges over many further k-points): 22 s on 16 vCPUs (Intel Xeon)."]}}